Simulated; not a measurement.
{"formula": "ZrMoSb4", "space_group": "Cm", "property": "orbital make-up of the electronic states", "method": {"name": "r²SCAN, with Löwdin's projections of the states", "program": "our DFT code", "known_error": "In our tests on 61 crystals, our DFT code and VASP agreed within 0.05 eV on a centre and 1 point on a share nine times in ten, but another choice of orbitals often changes a share by 10 to 60% of itself, and typically moves a centre by 0.1 eV, or by 0.3 for an early metal's d and 0.7 for a metal's p."}, "notes": ["Our DFT code projects the states on free atoms' orbitals, made orthogonal by Löwdin's method, and our own script averages over energy, so counts and shares are approximate.", "A shell's centre is the mean energy of the middle 80% of its filled states, over all its element's atoms, and its marks are the means around their 10% and 90% points. Its count includes its share of the bonds, so a formally empty shell has one too.", "Energies are from the Fermi level, and states are counted down to −17 eV. A shell may have gaps between its marks, so its centre is a mean and needn't be a level. Weight in a distant band can pull a mark far out, and the centre too.", "Densities of states are of both spins, and are converged to about 5%, except beside narrow peaks and in dips. Those at the Fermi level are averaged over about 0.1 eV, so beside a steep edge they take in its tail.", "The rest of the states lies in shells that aren't named, such as most elements' outer s, or in no orbital, as between the atoms. Most metals' empty p shells aren't projected on, so their neighbours' counts and shares take in part of that weight.", "These states are calculated without spin–orbit coupling, which would split Sb 5p."], "caution": "The crystal's structure or ground state is in some doubt; see the notes after the results.", "values": {"filled_shells": {"Zr 4d": {"electrons_per_atom": 3.2, "centre_eV": -2.16, "lower_mark_eV": -6.9, "upper_mark_eV": -0.6}, "Mo 4d": {"electrons_per_atom": 5.5, "centre_eV": -2.44, "lower_mark_eV": -5.9, "upper_mark_eV": -0.9}, "Sb 5s": {"electrons_per_atom": 1.6, "centre_eV": -9.57, "lower_mark_eV": -11.6, "upper_mark_eV": -5.1}, "Sb 5p": {"electrons_per_atom": 3.3, "centre_eV": -3.24, "lower_mark_eV": -6.9, "upper_mark_eV": -1.1}}, "states_at_the_fermi_level_per_eV_per_atom": 0.069, "mean_states_per_eV_per_atom_in_ranges_from_the_fermi_level": {"−1.5 to 0 eV": 0.56, "−0.3 to 0 eV": 0.17, "0 to 0.3 eV": 0.26, "0 to 1.5 eV": 0.6}, "shares_at_the_fermi_level_percent": {"Sb 5p": 36, "Mo 4d": 30, "Zr 4d": 29, "Sb 5s": 3, "the rest": 3}, "states_at_the_fermi_level_per_eV_per_atom_of_its_element": {"Zr 4d": 0.12, "Mo 4d": 0.12, "Sb 5s": 0.003, "Sb 5p": 0.037}}, "structure": {"cell": {"a": 10.334, "b": 3.666, "c": 8.505, "beta": 119.39}, "sites": [["Zr", "2a", 0, 0, 0], ["Mo", "2a", 0.3046, 0, 0.3849], ["Sb", "2a", 0.2918, 0, 0.7124], ["Sb", "2a", 0.5614, 0, 0.309], ["Sb", "2a", 0.7586, 0, 0.1026], ["Sb", "2a", 0.9943, 0, 0.6437]], "relaxed_in": "r²SCAN", "starting_structure": "a calculated one, made by putting other elements into a structure from the Materials Project or the Crystallography Open Database and relaxing it with the learned potential PET-OMat"}, "ground_state": {"method": "r²SCAN", "program": "our DFT code", "energy_above_hull_meV_per_atom": 18, "magnetic_order": "none"}, "notes_on_the_results": {"notes": ["Within 1.5 eV of the Fermi level the density of states, per eV and atom and averaged over about 0.1 eV, is highest (0.96) at the lower end of that range. Within 1.5 eV of the Fermi level it is lowest (0.069) at the Fermi level.", "The remaining notes are on the crystal's structure and ground state.", "The ground state's bands, in r²SCAN, touch or overlap only slightly, and that functional can close a real gap."]}, "run_times": {"this_property": ["Our DFT code, r²SCAN single point with density of states (6 atoms, 11×11×11 k-mesh, 20×20×20 k-mesh for the density of states): 2.6 min on 16 vCPUs (AMD EPYC)."]}}